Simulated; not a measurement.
{"formula": "CaSc2HfS6", "space_group": "R3", "property": "Raman spectrum", "method": {"name": "harmonic modes at Γ, from force constants, Born charges and Raman tensors by perturbation theory in r²SCAN, with Placzek's formula for a powder's areas at 532 nm and 300 K, off resonance", "program": "The DFT code, with our own scripts for the modes, their symmetries and their areas", "known_error": "In our tests on 40 insulators, half of 110 measured Raman lines were met within 1.4%, and nine in ten within 7%; the line of largest area was the one that is measured strongest in 8 of 10 crystals (whose spectra we took from memory), and no efficiency was set against a measured one."}, "notes": ["Strongest means of largest area. Widths aren't calculated, and a narrow line may stand taller.", "Only a few kinds of bond are examined in naming a mode's motion, so it may also stretch others.", "Stability away from Γ wasn't calculated.", "The values leave out spin–orbit coupling.", "The remaining notes are on the crystal's structure and ground state.", "The gap in r²SCAN is typically 20 to 30% too narrow, by our tests."], "caution": "Some of these results are doubtful; see the notes after them.", "values": {"lines_allowed_by_symmetry": 18, "strongest_line_cm-1": 112, "strongest_line_percent_of_area": 18, "strongest_line_efficiency_1e-9_per_cm_per_sr": 670, "total_efficiency_1e-9_per_cm_per_sr": 3700, "lines": [{"frequency_cm-1": 96, "symmetry": "A", "area_percent_of_strongest": 55, "kinetic_energy_and_motion": "Hf 35%, S 24%, Sc 22%"}, {"frequency_cm-1": 112, "symmetry": "E", "area_percent_of_strongest": 100, "kinetic_energy_and_motion": "Hf 48%, S 24%, Sc 21%"}, {"frequency_cm-1": 136, "symmetry": "A", "area_percent_of_strongest": 22, "kinetic_energy_and_motion": "S 44%, Ca 26%, Hf 16%"}, {"frequency_cm-1": 138, "symmetry": "E", "area_percent_of_strongest": 44, "kinetic_energy_and_motion": "S 78%"}, {"frequency_cm-1": 157, "symmetry": "E", "area_percent_of_strongest": 11, "kinetic_energy_and_motion": "S 42%, Sc 42%, Ca 15%"}, {"frequency_cm-1": 167, "symmetry": "A", "area_percent_of_strongest": 9, "kinetic_energy_and_motion": "S 65%, Sc 35%"}, {"frequency_cm-1": 193, "symmetry": "E", "area_percent_of_strongest": 31, "kinetic_energy_and_motion": "S 62%, Ca 28%"}, {"frequency_cm-1": 199, "symmetry": "A", "area_percent_of_strongest": 17, "kinetic_energy_and_motion": "S 65%, Ca 20%"}, {"frequency_cm-1": 234, "symmetry": "E", "area_percent_of_strongest": 89, "kinetic_energy_and_motion": "S 80%; stretches Sc–S"}, {"frequency_cm-1": 239, "symmetry": "A", "area_percent_of_strongest": 7, "kinetic_energy_and_motion": "S 54%, Sc 26%, Ca 19%; stretches Sc–S"}, {"frequency_cm-1": 241, "symmetry": "E", "area_percent_of_strongest": 22, "kinetic_energy_and_motion": "Sc 47%, S 34%; stretches Sc–S"}, {"frequency_cm-1": 267, "symmetry": "E", "area_percent_of_strongest": 10, "kinetic_energy_and_motion": "S 60%, Sc 35%; stretches Sc–S"}, {"frequency_cm-1": 267, "symmetry": "A", "area_percent_of_strongest": 10, "kinetic_energy_and_motion": "S 86%; stretches Sc–S"}, {"frequency_cm-1": 285, "symmetry": "E", "area_percent_of_strongest": 15, "kinetic_energy_and_motion": "S 95%; stretches Hf–S and Sc–S"}, {"frequency_cm-1": 287, "symmetry": "A", "area_percent_of_strongest": 3, "kinetic_energy_and_motion": "Sc 61%, S 28%; stretches Sc–S"}, {"frequency_cm-1": 318, "symmetry": "E", "area_percent_of_strongest": 90, "kinetic_energy_and_motion": "S 86%; stretches Sc–S"}, {"frequency_cm-1": 344, "symmetry": "A", "area_percent_of_strongest": 12, "kinetic_energy_and_motion": "S 98%; stretches Hf–S"}, {"frequency_cm-1": 355, "symmetry": "A", "area_percent_of_strongest": 4, "kinetic_energy_and_motion": "S 98%; stretches Sc–S"}], "optical_modes_by_where_symmetry_allows_them": {"Raman and infrared": "9A + 9E"}, "mean_electronic_permittivity": 6.8}, "structure": {"cell": {"a": 6.575, "c": 17.836}, "sites": [["Ca", "3a", 0, 0, 0], ["Sc", "3a", 0, 0, 0.1994], ["Sc", "3a", 0, 0, 0.7048], ["Hf", "3a", 0, 0, 0.5121], ["S", "9b", 0.0023, 0.3217, 0.1106], ["S", "9b", 0.0606, 0.7066, 0.2738]], "relaxed_in": "r²SCAN", "starting_structure": "a calculated one from the Alexandria database"}, "ground_state": {"method": "r²SCAN", "program": "dft", "energy_above_hull_meV_per_atom": 53, "magnetic_order": "none"}, "notes_on_the_results": {"notes": ["The line at 318 cm⁻¹ is 90% as strong as the strongest, so a small error could make them change places.", "For the three strongest lines, the sites with at least 15% of the kinetic energy are: Hf (48%), S1 (19%) and Sc2 (17%) in the E line at 112 cm⁻¹; S2 (67%) and S1 (19%) in the E line at 318 cm⁻¹; S1 (62%) and S2 (17%) in the E line at 234 cm⁻¹. An element's sites are numbered in the structure's order.", "With a least direct gap of only 2.21 eV in r²SCAN, the Raman strengths are rough, and in our test a gap of 1.2 eV gave ZnO the wrong strongest line. They grow fast as a gap narrows, so any error in the gap shows in them, and a laser of 2.33 eV that is near the real gap, or above it, gives other strengths, by resonance.", "Polar modes are given at their transverse frequencies, with only the Raman area that is scattered within about 15 cm⁻¹ of those. Their longitudinal and oblique waves scatter at other frequencies, up to 389 cm⁻¹, and are left out of the lines, the total and the shares."]}, "run_times": {"this_property": ["r²SCAN DFPT Γ-point phonons, permittivity and Born charges with their ground state (10 atoms, 4×4×4 k-mesh, further k-points of its own for the field's response): 42 s on 16 vCPUs (Intel Xeon).", "r²SCAN DFPT Raman tensors and χ⁽²⁾ with their ground state (10 atoms, 4×4×4 k-mesh, further k-points of its own for the field's response): 2.9 min on 16 vCPUs (Intel Xeon).", "Together these used 57 vCPU-minutes."]}}